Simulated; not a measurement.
{"formula": "C8H12N12", "space_group": "P2_1/c", "property": "effective masses", "method": {"name": "r²SCAN+rVV10 without spin–orbit coupling or phonons, as the bare bands' conductivity masses, averaged over each edge's carriers at 300 K", "program": "The DFT code and BoltzTraP2 26.3.1"}, "notes": ["A carrier's mass is the harmonic mean over directions.", "The distance to the next band is the least at one k-point, among the states within 0.1 eV of the edge.", "A density-of-states mass gives the effective density of states at 300 K, and can lie under the conductivity mass where a band isn't parabolic.", "Values are capped at 50 mₑ. A heavier mass is only rough, and the interpolation's noise can make it far too light.", "Coordinates of k are in the reciprocal axes of the conventional cell.", "The remaining notes are on the crystal's structure and ground state.", "In a crystal of molecules, the gap in r²SCAN+rVV10 was typically 35 to 45% narrower than by G₀W₀ in our tests."], "values": {"electron_mass_mₑ": 8.6, "electron_masses_by_direction_mₑ": {"along b": 5.2, "along c": 6.3, "normal to the bc plane": "over 50"}, "electron_density_of_states_mass_mₑ": 8.0, "effective_density_of_conduction_states_at_300_K_per_cm3": 5.7e+20, "conduction_bottom_at": "zone-boundary point k = (0.5, 0, 0)", "distance_to_the_next_conduction_band_eV": 0.0, "hole_mass_mₑ": "over 50", "hole_masses_by_direction_mₑ": {"at 8° from c": 46, "along b": "over 50", "at 8° from the normal to the bc plane": "over 50"}, "hole_density_of_states_mass_mₑ": 23, "effective_density_of_valence_states_at_300_K_per_cm3": 2.8e+21, "valence_top_at": "near k = (0, 0.32, 0)", "distance_to_the_next_valence_band_eV": 0.0}, "structure": {"cell": {"a": 8.57, "b": 7.904, "c": 9.912, "beta": 115.56}, "sites": [["C", "4e", 0.0546, 0.1762, 0.428], ["C", "4e", 0.3, 0.6172, 0.7449], ["C", "4e", 0.3235, 0.7312, 0.8718], ["C", "4e", 0.4514, 0.5282, 0.7438], ["H", "4e", 0.2402, 0.6903, 0.9237], ["H", "4e", 0.2849, 0.6396, 0.3322], ["H", "4e", 0.4127, 0.0544, 0.1468], ["H", "4e", 0.4576, 0.7316, 0.955], ["H", "4e", 0.4535, 0.1201, 0.7573], ["H", "4e", 0.5163, 0.0438, 0.3474], ["N", "4e", 0.0137, 0.6725, 0.6335], ["N", "4e", 0.0352, 0.5716, 0.0208], ["N", "4e", 0.0944, 0.0964, 0.8231], ["N", "4e", 0.1546, 0.5883, 0.6314], ["N", "4e", 0.2061, 0.1596, 0.4217], ["N", "4e", 0.226, 0.2001, 0.8568]], "relaxed_in": "r²SCAN+rVV10", "starting_structure": "a measured one from the Crystallography Open Database"}, "ground_state": {"method": "r²SCAN+rVV10", "program": "dft", "energy_above_hull_meV_per_atom": 395, "magnetic_order": "none"}, "notes_on_the_results": {"notes": ["The conduction band comes within 0.02 eV of its bottom at Γ too.", "Electrons, whose edge lies at the zone-boundary point k = (0.5, 0, 0): 5.25 mₑ along b, 6.32 along c and 890 normal to the bc plane, with a harmonic mean of 8.58. Their band comes within 0.02 eV of that edge at Γ, where the gap counts as direct. Their density-of-states mass, with all bands and valleys, is 8.02 mₑ. At the edge's own wavevector, the next band lies 0.14 eV higher. Among the states within 0.1 eV of the edge, that vertical distance falls to zero.", "The valence band comes within 0.02 eV of its top at Γ too.", "Holes, whose edge lies at a point near k = (0, 0.32, 0): 45.6 mₑ at 8° from c, 64 along b and 220 at 8° from the normal to the bc plane, with a harmonic mean of 71. Their band comes within 0.02 eV of that edge at Γ, where the gap counts as direct. Their density-of-states mass, with all bands and valleys, is 23.2 mₑ. At the edge's own wavevector, the next band lies 0.02 eV lower. Among the states within 0.1 eV of the edge, that vertical distance falls to zero.", "The remaining notes are on the crystal's structure and ground state.", "Its volume ends 5% smaller than in the measured structure from which it began. The calculation leaves out thermal and zero-point expansion."], "on_the_method": {"known_error": "We have no test on crystals of molecules or on bands as narrow as its electrons' and holes', whose masses depend strongly on the functional, and whose real carriers often hop as small polarons."}}, "run_times": {"this_property": ["r²SCAN+rVV10 single point with band energies, 6 runs (64 atoms, 16 k-points): from 6 s (bands at 5 k-points) to 74 s (bands at 320 k-points) on 16 vCPUs (AMD EPYC), summing to 3.0 min.", "BoltzTraP2, band interpolation and Boltzmann transport (64 atoms, 6 bands, 179 irreducible k-points): 3 s on 4 vCPUs (AMD EPYC).", "Together these used 49 vCPU-minutes."]}}